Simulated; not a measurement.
{"formula": "YZr5Zn6", "space_group": "Immm", "property": "orbital make-up of the electronic states", "method": {"name": "r²SCAN, with Löwdin's projections of the states", "program": "our DFT code", "known_error": "In our tests on 61 crystals, our DFT code and VASP agreed within 0.05 eV on a centre and 1 point on a share nine times in ten, but another choice of orbitals often changes a share by 10 to 60% of itself, and typically moves a centre by 0.1 eV, or by 0.3 for an early metal's d and 0.7 for a metal's p."}, "notes": ["Our DFT code projects the states on free atoms' orbitals, made orthogonal by Löwdin's method, and our own script averages over energy, so counts and shares are approximate.", "A shell's centre is the mean energy of the middle 80% of its filled states, over all its element's atoms, and its marks are the means around their 10% and 90% points. Its count includes its share of the bonds, so a formally empty shell has one too.", "In our tests against measurement (in arXiv:1505.05245 and arXiv:2007.11150), r²SCAN put the d states of Zn and Cd 1.6 to 3.2 eV too high.", "Energies are from the Fermi level, and states are counted down to −17 eV. A shell may have gaps between its marks, so its centre is a mean and needn't be a level. Weight in a distant band can pull a mark far out, and the centre too.", "Densities of states are of both spins, and are converged to about 5%, except beside narrow peaks and in dips. Those at the Fermi level are averaged over about 0.1 eV, so beside a steep edge they take in its tail.", "The rest of the states lies in shells that aren't named, such as most elements' outer s, or in no orbital, as between the atoms. Most metals' empty p shells aren't projected on, so their neighbours' counts and shares take in part of that weight.", "The d shell of Y is wide enough to take in part of the neighbours' states, so its weight in the filled states and at the Fermi level can be too high."], "structure": {"cell": {"a": 4.751, "b": 6.711, "c": 14.256}, "sites": [["Y", "2a", 0, 0, 0], ["Zr", "2d", 0.5, 0, 0.5], ["Zr", "4i", 0, 0, 0.3325], ["Zr", "4j", 0.5, 0, 0.1662], ["Zn", "4h", 0, 0.2389, 0.5], ["Zn", "8l", 0, 0.2554, 0.1696]], "relaxed_in": "r²SCAN", "starting_structure": "a calculated one from the Alexandria database"}, "values": {"filled_shells": {"Y 4d": {"electrons_per_atom": 2.7, "centre_eV": -1.8, "lower_mark_eV": -5.1, "upper_mark_eV": -0.2}, "Zr 4d": {"electrons_per_atom": 3.5, "centre_eV": -1.54, "lower_mark_eV": -4.7, "upper_mark_eV": -0.2}, "Zn 3d": {"electrons_per_atom": 9.9, "centre_eV": -7.15, "lower_mark_eV": -7.3, "upper_mark_eV": -7.0}}, "states_at_the_fermi_level_per_eV_per_atom": 0.54, "mean_states_per_eV_per_atom_in_ranges_from_the_fermi_level": {"−1.5 to 0 eV": 0.81, "−0.3 to 0 eV": 0.95, "0 to 0.3 eV": 0.3, "0 to 1.5 eV": 0.63}, "shares_at_the_fermi_level_percent": {"Zr 4d": 68, "Y 4d": 13, "Zn 3d": 1, "the rest": 18}, "states_at_the_fermi_level_per_eV_per_atom_of_its_element": {"Y 4d": 0.82, "Zr 4d": 0.88, "Zn 3d": 0.01}}, "ground_state": {"method": "r²SCAN", "program": "our DFT code", "energy_above_hull_meV_per_atom": 32, "magnetic_order": "none"}, "notes_on_the_results": {"notes": ["Within 1.5 eV of the Fermi level the density of states, per eV and atom and averaged over about 0.1 eV, is highest (1.13) at −0.30 eV. It stays above half of that from −0.93 to −0.03 eV. Within 1.5 eV of the Fermi level it is lowest (0.16) at +0.30 eV."]}, "run_times": {"this_property": ["Our DFT code, r²SCAN single point with density of states (12 atoms, 8×8×8 k-mesh, 15×15×15 k-mesh for the density of states): 77 s on 16 vCPUs (Intel Xeon)."]}}